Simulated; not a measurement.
{"formula": "BaPd2P2", "space_group": "P4/mmm", "property": "Raman spectrum", "method": {"name": "harmonic modes at Γ, from force constants by perturbation theory in r²SCAN", "program": "The DFT code, with our own scripts for the modes and their symmetries", "known_error": "In our tests on 8 metals, half of 23 measured Raman lines were met within 2.1%, but three were 13 to 15% off."}, "notes": ["Only a few kinds of bond are examined in naming a mode's motion, so it may also stretch others.", "The lines' areas aren't calculated.", "The k-points can move a metal's low modes far: in our tests a denser mesh raised one by half in one metal, and made a large imaginary one real in another."], "caution": "Some of these results are doubtful; see the notes after them.", "values": {"lines_allowed_by_symmetry": 2, "strongest_line_cm-1": null, "strongest_line_percent_of_area": null, "strongest_line_efficiency_1e-9_per_cm_per_sr": null, "total_efficiency_1e-9_per_cm_per_sr": null, "lines": [{"frequency_cm-1": 257, "symmetry": "Eg", "kinetic_energy_and_motion": "P 100%; stretches Pd–P"}, {"frequency_cm-1": 354, "symmetry": "A1g", "kinetic_energy_and_motion": "P 100%; stretches P–P and Pd–P"}], "optical_modes_by_where_symmetry_allows_them": {"Raman": "A1g + Eg", "infrared": "2A2u + 3Eu", "neither Raman nor infrared": "B2u"}}, "structure": {"cell": {"a": 4.277, "c": 5.727}, "sites": [["Ba", "1a", 0, 0, 0], ["Pd", "2e", 0, 0.5, 0.5], ["P", "2h", 0.5, 0.5, 0.2931]], "relaxed_in": "r²SCAN", "starting_structure": "a calculated one from the Materials Project"}, "ground_state": {"method": "r²SCAN", "program": "dft", "energy_above_hull_meV_per_atom": 0, "magnetic_order": "none"}, "notes_on_the_results": {"notes": ["In r²SCAN the crystal has no gap, so any laser would be in resonance.", "A separate calculation of its harmonic spectrum, by frozen waves, found no imaginary mode at its own wavevectors.", "The remaining notes are on the crystal's structure and ground state.", "Learned potentials relaxed some other structures of this formula and put them higher, and DFT didn't calculate them, so one may still be lower."]}, "run_times": {"this_property": ["r²SCAN DFPT Γ-point phonons with their ground state (5 atoms, 768 k-points): 2.4 min on 16 vCPUs (AMD EPYC)."]}}